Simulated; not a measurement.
{"formula": "Ti4MnIr3", "space_group": "I4/mmm", "property": "plasma frequency and Fermi velocity", "method": {"name": "r²SCAN", "program": "The DFT code and BoltzTraP2 26.3.1", "known_error": "In our tests on 28 metals, its plasma frequencies missed the measured ones by 13% in the median and were mostly too high, most of all in the magnets Fe and FeSn, at 1.7 and 2.6 times the measured."}, "notes": ["BoltzTraP2 interpolated the bands from 180 irreducible k-points. The sums over the Fermi surface are at 300 K, without spin–orbit coupling. The plasma frequency is Drude's, unscreened. All electrons are taken to have one mean free path λ, which isn't calculated. Correlations that make electrons heavier are left out."], "structure": {"cell": {"a": 4.263, "c": 12.695}, "sites": [["Ti", "8g", 0, 0.5, 0.1203], ["Mn", "2a", 0, 0, 0], ["Ir", "2b", 0, 0, 0.5], ["Ir", "4e", 0, 0, 0.2428]], "relaxed_in": "r²SCAN", "starting_structure": "a calculated one from the Alexandria database"}, "values": {"plasma_frequency_eV": 3.65, "rms_fermi_velocity_1e5_m_per_s": 3.2, "resistivity_times_mean_free_path_1e-16_ohm_m2": 12.5, "lowest_plasma_frequency_eV": 3.3, "highest_plasma_frequency_eV": 4.27, "resistivity_times_mean_free_path_along_best_axis_1e-16_ohm_m2": 8.98, "resistivity_times_mean_free_path_along_worst_axis_1e-16_ohm_m2": 15.5}, "ground_state": {"method": "r²SCAN", "program": "dft", "energy_above_hull_meV_per_atom": 42, "magnetic_order": "none"}, "notes_on_the_results": {"notes": ["The plasma frequency is 3.30 eV in the ab plane and 4.27 along c, with a root mean square of 3.65. On their own k-mesh, these sums have 0.72 states per eV and atom at the Fermi level.", "The resistivity times λ is 15.5 × 10⁻¹⁶ Ω m² in the ab plane and 8.98 along c, with a harmonic mean of 12.5."]}, "run_times": {"this_property": ["r²SCAN single point with band energies, 2 runs (8 atoms, 400 k-points): 15 s (bands at 87 k-points) and 22 s (bands at 180 k-points) on 4 vCPUs (AMD EPYC).", "r²SCAN single point with band energies (8 atoms, 400 k-points, bands at 320 k-points): 12 s on 16 vCPUs (AMD EPYC).", "BoltzTraP2, band interpolation and Boltzmann transport, 2 runs (8 atoms, 9 bands): 4 s (87 irreducible k-points) and 4 s (180 irreducible k-points) on 4 vCPUs (Intel Xeon).", "Together these used 6.2 vCPU-minutes."]}}